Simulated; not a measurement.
{"series": "Crystals in P6_3cm with 2+4+6+6 Mg and 6 X in the primitive cell: Hall coefficients", "what_changes": "the element X, and at times its site or the structure's type", "about": "These values are gathered from the members' own records, and the series may have further members that aren't given here. A pair of members is compared in the methods that have both. The methods disagree on it if two put it in opposite orders, each by more than any stated margin, and it's otherwise too close to tell if one is within that margin. Signs are counted likewise. A percentage is null where the mean size is within the margin. Agreement between methods doesn't show that they're right.", "quantities": [{"quantity": "the mean weak-field Hall coefficient at 295 K, for equal mean free paths, in 1e-10 m³/C", "methods_and_checks": ["Plane-wave PAW DFT, on perfect crystals at zero pressure, some of which may really be disordered, or stable only at another pressure or temperature. The main method is r²SCAN. Every method takes the main one's 0 K lattice. The transport is semiclassical, and the scattering isn't calculated: all states are assumed to have equal paths. The mean is a third of the Hall tensor's trace, and is negative for electrons. Our Hall coefficients missed their lab check, which was fixed beforehand for equal paths. In 15 nonmagnetic compounds at room temperature, two of them silicides and none an aluminide, the main method's differed from the measured ones by a median 59%, with one sign wrong, and 5 of 14 elements' signs were wrong too. For equal times the compounds' differed by 57%, with no sign wrong. With the phonons' own scattering they differed by 39%, with no sign wrong, in the 14 that gave a value. Most of the measurements are of films or were read off figures, and three doubtful ones were left out. Other studies of three of our worst misses, which we looked for only afterwards, differ from those used by up to tenfold and lie nearer to ours, so these figures may overstate our errors up to twofold."], "members": [{"member": "Mg3Pd (P6_3cm)", "note": "In HSE06 the program warned of a possible lower state, with a gap or unpaired spins, though true metals can get that warning too. None was searched for. In r²SCAN its bands' parts of the mean Hall coefficient for equal paths nearly cancel, so unequal scattering could change even its sign. There's no value in r²SCAN with spin–orbit coupling.", "r²SCAN": 0.367, "PBEsol": 0.249, "LAK": 0.139, "HSE06": 0.295}, {"member": "Mg3Ir (P6_3cm)", "note": "In HSE06 the program warned of a possible lower state, with a gap or unpaired spins, though true metals can get that warning too. None was searched for. The mean Hall coefficient's sign depends on the scattering: r²SCAN's for equal paths is the opposite of that for equal times, and so may be wrong. In r²SCAN its bands' parts of the mean Hall coefficient for equal paths nearly cancel, so unequal scattering could change even its sign. In r²SCAN with spin–orbit coupling the run for a better Hall tensor at 295 K gave no value, so it's that of the program's orbits, and may be 10% off or much more. In r²SCAN and LAK the Hall tensor's terms change sharply with energy, which our row of energies may not resolve, so at 295 K it may be 10% off or more.", "r²SCAN": -0.112, "PBEsol": 0.05, "LAK": 0.072, "HSE06": -0.199, "r²SCAN with spin–orbit coupling": 0.306}, {"member": "Mg3Pt (P6_3cm)", "note": "In HSE06 the program warned of a possible lower state, with a gap or unpaired spins, though true metals can get that warning too. None was searched for. At 0 K, finer settings move r²SCAN's Hall tensor for equal paths by over 5% of its largest component. In r²SCAN its bands' parts of the mean Hall coefficient for equal paths nearly cancel, so unequal scattering could change even its sign. In r²SCAN with spin–orbit coupling the run for a better Hall tensor at 295 K gave no value, so it's that of the program's orbits, and may be 10% off or much more. In PBEsol the Hall tensor's terms change sharply with energy, which our row of energies may not resolve, so at 295 K it may be 10% off or more.", "r²SCAN": 0.442, "PBEsol": 0.437, "LAK": 0.5, "HSE06": 0.458, "r²SCAN with spin–orbit coupling": 0.198}, {"member": "Mg3Au (P6_3cm)", "note": "In HSE06 the program warned of a possible lower state, with a gap or unpaired spins, though true metals can get that warning too. None was searched for. For a field along at least one axis, the Hall coefficient's sign depends on the scattering. At 0 K, finer settings move r²SCAN's Hall tensor for equal paths and times by over 5% of its largest component. In r²SCAN its bands' parts of the mean Hall coefficient for equal paths nearly cancel, so unequal scattering could change even its sign. ", "r²SCAN": 0.844, "PBEsol": 1.21, "LAK": 0.441, "HSE06": 1.76, "r²SCAN with spin–orbit coupling": 1.43}], "agreement": {"margin": 0.05, "all methods": {"on_each_member's_sign": {"agree": 3, "disagree": 1}, "on_each_pair's_order": {"agree": 4, "disagree": 2}}, "PBEsol against r²SCAN": {"on_each_member's_sign": {"agree": 3, "disagree": 0, "too_close_to_tell": 1}, "on_each_pair's_order": {"agree": 6, "disagree": 0}, "mean_difference": 0.101, "mean_absolute_difference_as_percent_of_the_mean_size": 36.9, "mean_absolute_difference_in_changes_between_members_as_percent_of_their_mean_size": 55.0}, "LAK against r²SCAN": {"on_each_member's_sign": {"agree": 3, "disagree": 1}, "on_each_pair's_order": {"agree": 5, "disagree": 1}, "mean_difference": -0.0972, "mean_absolute_difference_as_percent_of_the_mean_size": 49.5, "mean_absolute_difference_in_changes_between_members_as_percent_of_their_mean_size": 69.6}, "HSE06 against r²SCAN": {"on_each_member's_sign": {"agree": 4, "disagree": 0}, "on_each_pair's_order": {"agree": 6, "disagree": 0}, "mean_difference": 0.193, "mean_absolute_difference_as_percent_of_the_mean_size": 61.8, "mean_absolute_difference_in_changes_between_members_as_percent_of_their_mean_size": 105.2}, "r²SCAN with spin–orbit coupling against r²SCAN": {"on_each_member's_sign": {"agree": 2, "disagree": 1}, "on_each_pair's_order": {"agree": 2, "disagree": 1}, "mean_difference": 0.253, "mean_absolute_difference_as_percent_of_the_mean_size": 89.3, "mean_absolute_difference_in_changes_between_members_as_percent_of_their_mean_size": 86.8}}}, {"quantity": "the mean weak-field Hall coefficient at 295 K, for equal relaxation times, in 1e-10 m³/C", "methods_and_checks": ["Plane-wave PAW DFT, on perfect crystals at zero pressure, some of which may really be disordered, or stable only at another pressure or temperature. The main method is r²SCAN. Every method takes the main one's 0 K lattice. The transport is semiclassical, and the scattering isn't calculated: all states are assumed to have equal times. The mean is a third of the Hall tensor's trace, and is negative for electrons. Our Hall coefficients missed their lab check, which was fixed beforehand for equal paths. In 15 nonmagnetic compounds at room temperature, two of them silicides and none an aluminide, the main method's differed from the measured ones by a median 59%, with one sign wrong, and 5 of 14 elements' signs were wrong too. For equal times the compounds' differed by 57%, with no sign wrong. With the phonons' own scattering they differed by 39%, with no sign wrong, in the 14 that gave a value. Most of the measurements are of films or were read off figures, and three doubtful ones were left out. Other studies of three of our worst misses, which we looked for only afterwards, differ from those used by up to tenfold and lie nearer to ours, so these figures may overstate our errors up to twofold."], "members": [{"member": "Mg3Pd (P6_3cm)", "note": "In HSE06 the program warned of a possible lower state, with a gap or unpaired spins, though true metals can get that warning too. None was searched for. In r²SCAN its bands' parts of the mean Hall coefficient for equal paths nearly cancel, so unequal scattering could change even its sign. There's no value in r²SCAN with spin–orbit coupling.", "r²SCAN": 1.44, "PBEsol": 1.17, "LAK": 1.37, "HSE06": 1.11}, {"member": "Mg3Ir (P6_3cm)", "note": "In HSE06 the program warned of a possible lower state, with a gap or unpaired spins, though true metals can get that warning too. None was searched for. The mean Hall coefficient's sign depends on the scattering: r²SCAN's for equal paths is the opposite of that for equal times, and so may be wrong. In r²SCAN its bands' parts of the mean Hall coefficient for equal paths nearly cancel, so unequal scattering could change even its sign. In r²SCAN with spin–orbit coupling the run for a better Hall tensor at 295 K gave no value, so it's that of the program's orbits, and may be 10% off or much more. In r²SCAN and LAK the Hall tensor's terms change sharply with energy, which our row of energies may not resolve, so at 295 K it may be 10% off or more.", "r²SCAN": 1.49, "PBEsol": 1.8, "LAK": 1.6, "HSE06": 1.28, "r²SCAN with spin–orbit coupling": 2.01}, {"member": "Mg3Pt (P6_3cm)", "note": "In HSE06 the program warned of a possible lower state, with a gap or unpaired spins, though true metals can get that warning too. None was searched for. At 0 K, finer settings move r²SCAN's Hall tensor for equal paths by over 5% of its largest component. In r²SCAN its bands' parts of the mean Hall coefficient for equal paths nearly cancel, so unequal scattering could change even its sign. In r²SCAN with spin–orbit coupling the run for a better Hall tensor at 295 K gave no value, so it's that of the program's orbits, and may be 10% off or much more. In PBEsol the Hall tensor's terms change sharply with energy, which our row of energies may not resolve, so at 295 K it may be 10% off or more.", "r²SCAN": 2.82, "PBEsol": 2.42, "LAK": 2.92, "HSE06": 2.35, "r²SCAN with spin–orbit coupling": 3.54}, {"member": "Mg3Au (P6_3cm)", "note": "In HSE06 the program warned of a possible lower state, with a gap or unpaired spins, though true metals can get that warning too. None was searched for. For a field along at least one axis, the Hall coefficient's sign depends on the scattering. At 0 K, finer settings move r²SCAN's Hall tensor for equal paths and times by over 5% of its largest component. In r²SCAN its bands' parts of the mean Hall coefficient for equal paths nearly cancel, so unequal scattering could change even its sign. ", "r²SCAN": 1.36, "PBEsol": 1.31, "LAK": 1.28, "HSE06": 1.59, "r²SCAN with spin–orbit coupling": 0.933}], "agreement": {"margin": 0.05, "all methods": {"on_each_member's_sign": {"agree": 4, "disagree": 0}, "on_each_pair's_order": {"agree": 3, "disagree": 2, "too_close_to_tell": 1}}, "PBEsol against r²SCAN": {"on_each_member's_sign": {"agree": 4, "disagree": 0}, "on_each_pair's_order": {"agree": 4, "disagree": 1, "too_close_to_tell": 1}, "mean_difference": -0.102, "mean_absolute_difference_as_percent_of_the_mean_size": 14.5, "mean_absolute_difference_in_changes_between_members_as_percent_of_their_mean_size": 53.0}, "LAK against r²SCAN": {"on_each_member's_sign": {"agree": 4, "disagree": 0}, "on_each_pair's_order": {"agree": 5, "disagree": 0, "too_close_to_tell": 1}, "mean_difference": 0.015, "mean_absolute_difference_as_percent_of_the_mean_size": 5.1, "mean_absolute_difference_in_changes_between_members_as_percent_of_their_mean_size": 16.7}, "HSE06 against r²SCAN": {"on_each_member's_sign": {"agree": 4, "disagree": 0}, "on_each_pair's_order": {"agree": 3, "disagree": 2, "too_close_to_tell": 1}, "mean_difference": -0.195, "mean_absolute_difference_as_percent_of_the_mean_size": 17.4, "mean_absolute_difference_in_changes_between_members_as_percent_of_their_mean_size": 50.1}, "r²SCAN with spin–orbit coupling against r²SCAN": {"on_each_member's_sign": {"agree": 3, "disagree": 0}, "on_each_pair's_order": {"agree": 3, "disagree": 0}, "mean_difference": 0.271, "mean_absolute_difference_as_percent_of_the_mean_size": 29.4, "mean_absolute_difference_in_changes_between_members_as_percent_of_their_mean_size": 78.6}}}, {"quantity": "the transverse magnetoresistance at 295 K, in 10 T and for a path of 10 nm, in %", "methods_and_checks": ["Plane-wave PAW DFT, on perfect crystals at zero pressure, some of which may really be disordered, or stable only at another pressure or temperature. The main method is r²SCAN. Every method takes the main one's 0 K lattice. The transport is semiclassical, and the scattering isn't calculated: all states are assumed to have equal paths. It's a mean over three axes at right angles, and has no lab check."], "members": [{"member": "Mg3Pd (P6_3cm)", "note": "In HSE06 the program warned of a possible lower state, with a gap or unpaired spins, though true metals can get that warning too. None was searched for. There's no value in r²SCAN with spin–orbit coupling.", "r²SCAN": 11.0, "PBEsol": 11.0, "LAK": 11.0, "HSE06": 11.0}, {"member": "Mg3Ir (P6_3cm)", "note": "In HSE06 the program warned of a possible lower state, with a gap or unpaired spins, though true metals can get that warning too. None was searched for.", "r²SCAN": 8.4, "PBEsol": 8.4, "LAK": 8.5, "HSE06": 8.5, "r²SCAN with spin–orbit coupling": 8.4}, {"member": "Mg3Pt (P6_3cm)", "note": "In HSE06 the program warned of a possible lower state, with a gap or unpaired spins, though true metals can get that warning too. None was searched for.", "r²SCAN": 10.0, "PBEsol": 10.0, "LAK": 10.0, "HSE06": 10.0, "r²SCAN with spin–orbit coupling": 8.6}, {"member": "Mg3Au (P6_3cm)", "note": "In HSE06 the program warned of a possible lower state, with a gap or unpaired spins, though true metals can get that warning too. None was searched for.", "r²SCAN": 8.5, "PBEsol": 9.4, "LAK": 8.2, "HSE06": 9.4, "r²SCAN with spin–orbit coupling": 7.8}], "agreement": {"margin": 0.01, "all methods": {"on_each_member's_sign": {"agree": 4, "disagree": 0}, "on_each_pair's_order": {"agree": 5, "disagree": 1}}, "PBEsol against r²SCAN": {"on_each_member's_sign": {"agree": 4, "disagree": 0}, "on_each_pair's_order": {"agree": 6, "disagree": 0}, "mean_difference": 0.225, "mean_absolute_difference_as_percent_of_the_mean_size": 2.4, "mean_absolute_difference_in_changes_between_members_as_percent_of_their_mean_size": 29.0}, "LAK against r²SCAN": {"on_each_member's_sign": {"agree": 4, "disagree": 0}, "on_each_pair's_order": {"agree": 5, "disagree": 1}, "mean_difference": -0.05, "mean_absolute_difference_as_percent_of_the_mean_size": 1.1, "mean_absolute_difference_in_changes_between_members_as_percent_of_their_mean_size": 12.9}, "HSE06 against r²SCAN": {"on_each_member's_sign": {"agree": 4, "disagree": 0}, "on_each_pair's_order": {"agree": 6, "disagree": 0}, "mean_difference": 0.25, "mean_absolute_difference_as_percent_of_the_mean_size": 2.6, "mean_absolute_difference_in_changes_between_members_as_percent_of_their_mean_size": 30.1}, "r²SCAN with spin–orbit coupling against r²SCAN": {"on_each_member's_sign": {"agree": 3, "disagree": 0}, "on_each_pair's_order": {"agree": 2, "disagree": 1}, "mean_difference": -0.7, "mean_absolute_difference_as_percent_of_the_mean_size": 7.8, "mean_absolute_difference_in_changes_between_members_as_percent_of_their_mean_size": 87.5}}}]}